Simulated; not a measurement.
{"formula": "CuF", "space_group": "F-43m", "property": "relaxed structure and ground state", "method": {"name": "RPBE", "program": "dft", "in_general": "The crystal is relaxed with density functional theory in a plane-wave PAW code, using RPBE, a GGA functional, with spin. DFT starts from a learned potential's guess (PET-MAD or PET-OMat) where that lies near the starting structure, and from the starting structure too where the guess goes far. A few collinear magnetic orders are tried wherever a moment survives, and the relaxation keeps the starting symmetry unless such an order lowers it. All this is at 0 K, for perfectly ordered crystals, without zero-point energy, spin–orbit coupling, a Hubbard U or long-range dispersion forces.", "caveats": ["This zinc-blende CuF rests on an early report, and its existence is doubted."]}, "structure": {"cell": {"a": 4.991}, "sites": [["Cu", "4a", 0, 0, 0], ["F", "4c", 0.25, 0.25, 0.25]], "relaxed_in": "RPBE", "starting_structure": "a calculated one from the Materials Project", "before_relaxation": {"space_group": "F-43m", "cell": {"a": 4.847}, "sites": [["Cu", "4a", 0, 0, 0], ["F", "4c", 0.25, 0.25, 0.25]]}}, "values": {"volume_Å3_per_atom": 15.54, "density_g_per_cm3": 4.41, "formation_energy_eV_per_atom": -0.751, "band_gap_eV": 0.0, "magnetic_order": "none"}, "notes_on_the_results": {"notes": ["Relaxed CuF: space group F-43m, 2 atoms in the primitive cell, 15.54 Å³ per atom, 4.41 g/cm³", "Neighbours: Cu has 4 F at 2.16 Å [CuF₄ tetrahedron]. F has 4 Cu at 2.16 Å. The shortest Cu–Cu distance is 3.53 Å.", "Formation energy: −0.751 eV per atom, from fcc Cu (space group Fm-3m) and F₂ molecules.", "Magnetism: no moments. No lower state came from starting with parallel or opposed spins. The first, coarse run had moments, which died in the relaxation.", "Band gap (RPBE): none, or under 0.05 eV, as the valence and conduction bands touch or nearly do. The density of states at the Fermi level, averaged over about 0.1 eV, is 0.82 per eV per atom."]}, "run_times": {"this_calculation": ["The learned potential PET-MAD, first guess at the structure, which DFT may not use (2 atoms): 13 s on 4 vCPUs (Intel Xeon).", "RPBE single point, 7 runs: from 1 s (2 atoms, 8×8×8 k-mesh, light settings) to 10 s (4 atoms, 256 k-points, spin-polarised, light settings) on 4 vCPUs, summing to 33 s.", "RPBE relaxation, 2 runs (2 atoms): 6 s (19×19×19 k-mesh, 2 steps) and 1.7 min (15×15×15 k-mesh, spin-polarised, 8 steps) on 4 vCPUs.", "RPBE single point with band energies (2 atoms, 11×11×11 k-mesh, bands at 232 k-points): 4 s on 4 vCPUs (Intel Xeon).", "Together these used 10 vCPU-minutes."]}}